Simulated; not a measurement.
{"formula": "Sn2O(SO4)", "space_group": "P-42_1c", "property": "point defect", "of": {"defect": "Nd on Sn's site", "site": ["Sn", "8e", 0.005, 0.1618, 0.1337]}, "method": {"name": "HSE06 supercell at one k-point, with the atoms held where r²SCAN left them after a search in PBEsol, and corrected for its size, with the 4f electrons of Nd held in the core, as many as Nd³⁺ has, with a higher spin's energy counted from its closed shell's by a second code", "program": "VASP 6.6.1, with our DFT code for the band gap and the permittivities, our DFT code for the energy of a higher spin against its closed shell, and pydefect 0.10.1 for the correction", "known_error": "This sort of defect wasn't checked systematically, but donors' levels deeper than 0.1 eV were 0.3 eV from measured ones on average, and anion vacancies' 0.5 eV; any level at which the 4f shell of Nd gains or loses an electron is missing, and so is any charge that needs one. None of those checks against measurement had a state whose energy was counted from its closed shell's by a second code, as one is here."}, "notes": ["Only the nearest neighbours are listed, so longer bonds may be left out.", "The remaining notes are on the crystal's structure and ground state.", "The gap in r²SCAN is typically 20 to 30% too narrow, by our tests."], "caution": "Some of these results are doubtful; see the notes after them.", "values": {"host_band_gap_eV": 4.59, "stable_charges": [1, -3], "transition_levels": [{"charges": "+1/-3", "above_valence_band_eV": 3.59, "below_conduction_band_eV": 1.01}]}, "structure": {"cell": {"a": 10.979, "c": 8.974}, "sites": [["Sn", "8e", 0.005, 0.1618, 0.1337], ["Sn", "8e", 0.0154, 0.2896, 0.757], ["S", "8e", 0.2072, 0.7925, 0.5078], ["O", "8e", 0.0169, 0.1266, 0.8881], ["O", "8e", 0.102, 0.8322, 0.5989], ["O", "8e", 0.1521, 0.321, 0.438], ["O", "8e", 0.1583, 0.7151, 0.0055], ["O", "8e", 0.1653, 0.1871, 0.65]], "relaxed_in": "r²SCAN", "starting_structure": "a calculated one from the Materials Project"}, "ground_state": {"method": "r²SCAN", "program": "our DFT code", "energy_above_hull_meV_per_atom": 164, "magnetic_order": "none"}, "notes_on_the_results": {"notes": ["Charges from +1 to −3 were calculated, in a supercell of 128 atoms whose images lie 14.2 Å apart. There, at one mean-value k-point, away from Γ, VASP relaxed 24 defect structures with PBEsol, and then, with r²SCAN, the best at each charge that the defect held. A relaxation stops, often at its first step in the second functional, once it is predicted to gain under 4 meV more in the first or 8 meV in the second, and that gain is counted. One that runs out of steps may have up to 50 meV left. The size correction (after Kumagai and Oba) uses a static permittivity of 15.7 to 17.3 by axis. Of two sites it is on the one that is lowest at a charge of +1, by 0.23 eV in PBEsol. Its other charges were started only there, and on another site its levels may differ.", "VASP then ran HSE06 on five of the defect's structures and on the perfect cell, with the atoms held. Those are the states that were stable in r²SCAN or might become so, and the hybrid hasn't tested any other charge. The valence-band top is the perfect cell's highest level, moved by r²SCAN's step from its k-point to the true top, and the gap of 4.6 eV is HSE06's by our DFT code. These values leave out spin–orbit coupling, which narrows the ground state's gap by 0.02 eV.", "As the Fermi level rises through the gap, the defect's charge goes from +1 to −3. (+1/−3) lies 3.59 eV above the valence-band top and 1.01 eV below the conduction-band bottom. It takes more than one electron at once (negative U), and there the charge 0 lies 0.14 eV higher, −1 lies 0.40 eV higher and −2 lies 0.10 eV higher.", "At a charge of +1, it has 9 O at 2.39 to 2.74 Å, where Sn had 4 O at 2.16 to 2.52 Å, and lies 0.3 Å off the site, and 4 O atoms have moved 0.7 to 0.8 Å towards the defect's site. At a charge of −3, it has 7 O at 2.41 to 2.56 Å, where Sn had 4 O at 2.16 to 2.52 Å, and one Sn atom has moved 2.1 Å off its site.", "Where a closed shell's last filled and first empty orbitals lay close in energy and were at least partly localised, our DFT code relaxed it in r²SCAN both without spin and as a triplet. For the charge of −1, where they lay 0.94 eV apart, the triplet was then relaxed in VASP too, and there it lies 0.05 eV lower than the closed shell, and so takes its place. So the spin at −1 is unsure in r²SCAN. Our DFT code then ran HSE06 on both spins, each held at its own structure in r²SCAN. The higher spin's energy is VASP's for the closed shell plus our DFT code's difference, and its atoms' spins are our DFT code's, by Hirshfeld's partition. In HSE06 the triplet at −1 is no higher or lower than the closed shell, and takes its place. That is too near for HSE06 to settle the spin. No state with opposed spins and no net moment was sought.", "With self-interaction taken out, the study in r²SCAN traps an electron 1.43 eV from the conduction-band bottom, at a charge of 0. Methods can differ by half an eV or more on such a carrier, even on one structure.", "Where this defect's charge is −1, −2 or −3, an atom has left its site, or a carrier lies some way off, so the defect has no clear centre. The size correction's point charge is then put at whichever of several places, among the defect's parts, makes the correction largest. One point charge describes so extended a defect only roughly, so those energies and their levels are less sure.", "At a charge of −3 at least one starting structure didn't settle, or rearranged the whole cell, and is left out. The 4f electrons of Nd are held in the core, so any band edge, level or trapping that they would bring is left out.", "HSE06 often makes so wide a gap too narrow, by a few tenths of an eV or, in the widest, by over 2 eV, so levels may lie further from one edge or both than is given, and one just inside the true gap may be missed.", "Any figure here that rests on the energy at a charge of −2 may be only rough. The size correction takes the defect for one point charge, which fits at least one of its states there poorly.", "The remaining notes are on the crystal's structure and ground state.", "Learned potentials relaxed some other structures of this formula and put them higher, and DFT didn't calculate them, so one may still be lower."]}, "run_times": {"this_property": ["Our DFT code, r²SCAN single point, 2 runs (64 atoms): 30 s (3×3×3 k-mesh) and 2.2 min (54 k-points) on 4 vCPUs (Intel Xeon).", "Our DFT code, HSE06 single point (64 atoms, 4 k-points): 5.3 min on 32 vCPUs (Intel Xeon).", "Our DFT code, r²SCAN single point with band energies (64 atoms, 16 k-points, bands at 4 k-points): 25 s on 16 vCPUs (Intel Xeon).", "Our DFT code, r²SCAN DFPT Γ-point phonons, permittivity and Born charges with their ground state (64 atoms, 3×3×3 k-mesh, further k-points of its own for the field's response): 9.2 min on 16 vCPUs (AMD EPYC).", "pydefect, finite-size charge corrections, 43 runs: 1 to 5 s each on 4 vCPUs, summing to 1.9 min.", "Our DFT code, r²SCAN relaxation of a supercell's atoms, to compare its spins (128 atoms, 1 k-point, 4 steps): 12 min on 4 vCPUs (Intel Xeon).", "Our DFT code, r²SCAN relaxation of a supercell's atoms, to compare its spins (128 atoms, 1 k-point, spin-polarised, 16 steps): 9.2 min on 16 vCPUs (Intel Xeon).", "Our DFT code, HSE06 single point of a supercell, to compare its spins (128 atoms, 1 k-point): 7.8 min on 4 vCPUs (Intel Xeon).", "Our DFT code, HSE06 single point of a supercell, to compare its spins (128 atoms, 1 k-point, spin-polarised): 7.5 min on 16 vCPUs (Intel Xeon).", "Its runs, timed or not, include those on the perfect crystal, and the semilocal search for the defect's structures."]}}